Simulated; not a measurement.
{"material": "amorphous SiO₂/largely crystalline HfO₂ with an oxide layer of 50% Ga and 50% Ti", "family": "dipole layers between amorphous silica and largely crystalline hafnia", "design": {"dopant": "Ga", "codopant": "Ti", "share": 50}, "added_cations_1e14_per_cm2": {"Ga": 3.63, "Ti": 3.63}, "method": "Learned potentials made this structure. NEP89 quenched the two films, and PET-MAD relaxed them, and then, with every mass set to 25 u, melted the middle of the stack at 5000 K, held it at 3200 K for 4.5 ps, cooled it to 1400 K in 9 ps and then to 100 K, and relaxed it. r²SCAN at 500 eV (PAW, Γ point, dipole correction) then relaxed it for up to 12 steps, towards 0.12 eV/Å. Atoms tagged 0 stayed where the potentials put them, and those tagged 2 moved as one body. The undoped stacks' and crystalline oxides' values were calculated beforehand in the DFT code, with the same PAW files. A threshold shift is the vacuum step of a blank, which is the same stack with a layer of HfO₂, less this stack's.", "check_against_measurements": "This method missed its check: for six elements, differences between mean shifts were 0.32 V off, where 0.25 was allowed and predicting no change gives 0.44. That supports a large change's direction, and not its size. The other quantities are unchecked. No measured shift was compared for Ga. Measured with Ti alone, in other stacks: about +0.25 V for 1 nm of its oxide (Maeng et al., Applied Physics Letters 96, 082905, 2010).", "limits": "There is no silicon channel, gate metal or fixed charge, and the layer was put at the interface by hand. The potentials have no explicit long-range electrostatics. PET-MAD's energies favour large dipoles more than r²SCAN's do, so it probably exaggerates differences between layers. The slab's free faces can set its gap. The melt's height is fixed by an assumed volume for each oxide, which the added thickness mostly repeats.", "note": "This is one small glass. Its step scatters from glass to glass by 0.6 to 1.2 V, depending on the layer, so only the mean of many is a prediction. A state's shares are as the DFT code divides it among the atoms, and another division would give other shares.", "zero_of_the_shifts": "The blank only adds HfO₂ to HfO₂, which should shift nothing, yet its vacuum step lies 0.26 ± 0.05 V from that of the stack with no layer, for an unknown cause. So the zero of these shifts is unsure by about that much, and those from the blank were mostly more negative than the measured ones.", "threshold_shift_of_all_cells_V": {"mean": 0.102, "standard_error": 0.063, "cells": 127, "mean_from_the_stack_with_no_layer": 0.364}, "r2SCAN": {"vacuum_step_hafnia_less_silica_eV": -1.476, "slab_gap_eV": 3.056, "highest_filled_state_shares": {"O": 0.95, "Si": 0.0, "Hf": 0.04, "Ti": 0.01, "Ga": 0.0}, "lowest_empty_state_shares": {"O": 0.19, "Si": 0.0, "Hf": 0.04, "Ti": 0.77, "Ga": 0.0}, "threshold_shift_V": 0.478, "largest_force_left_eV_per_angstrom": 0.088, "dopants": {"Ga": {"effective_coordination_number": 4.21, "oxygen_bond_angstrom": 1.88, "share_of_its_oxygens_on_Si": 0.2, "share_of_its_oxygens_on_Hf": 0.8}, "Ti": {"effective_coordination_number": 4.65, "oxygen_bond_angstrom": 1.904, "share_of_its_oxygens_on_Si": 0.06, "share_of_its_oxygens_on_Hf": 0.83}}, "Si_O_Si_bridges": 43, "oxygens_on_one_Si": 10, "O_O_bonds": 0}, "structure_from_the_learned_potentials": {"cell_angstrom": [10.5, 10.5, 29.0], "elements": "O O Si Si Si Si O Si O O O Si O O O O O O O O Si Si Si Si O O O O O O O Si O O O O O O Si O Si O O O Si Si Si Si O O Si Si Si O O O Si O O O O O O Si Si Si O O O O O O Hf O O O Hf O Hf O O Hf Hf O Hf O O O O Hf O Hf Hf O O O O O O O O O O O O O O O O Hf O O Hf Hf O Hf O O O O Hf Hf Hf O Hf Hf Hf Hf O O O O O O Hf O O O O Hf Hf O O Hf O Ti O O Ga O Ti Ti Ga O O O Ga O O Ti O O Ga O O O", "tags": "0100001111100111010100100100001000100110110110111110111110110001001100001121112222212221222111221122212121111112122221121212122112112221121121211111111111111111111111", "positions_angstrom": [[1.488, 1.186, 7.252], [3.55, 1.366, 10.275], [5.208, 3.607, 6.596], [2.001, 6.512, 8.817], [0.108, 1.765, 7.946], [2.524, 10.424, 7.026], [6.761, 4.094, 10.259], [8.087, 1.746, 12.489], [2.809, 3.204, 11.78], [3.288, 0.778, 13.03], [2.343, 0.465, 15.923], [10.142, 4.735, 8.246], [2.964, 9.984, 8.545], [9.149, 7.535, 10.323], [4.958, 9.82, 10.623], [5.55, 2.734, 15.028], [0.076, 7.246, 5.452], [5.682, 10.329, 15.859], [6.92, 10.474, 6.464], [5.659, 9.461, 13.166], [5.449, 0.636, 6.798], [6.545, 5.991, 6.738], [3.821, 4.482, 11.736], [3.738, 6.014, 6.461], [5.057, 3.62, 8.212], [6.658, 1.1, 11.981], [7.717, 6.801, 5.982], [5.443, 2.107, 6.119], [2.614, 6.814, 5.628], [1.752, 9.341, 6.094], [2.29, 7.169, 10.258], [5.653, 4.68, 9.276], [9.348, 0.839, 7.437], [1.266, 7.563, 7.821], [7.478, 9.295, 11.185], [9.539, 5.99, 7.426], [3.376, 6.123, 8.046], [2.159, 8.276, 12.755], [8.237, 4.372, 10.828], [9.103, 8.836, 6.567], [6.154, 10.058, 11.718], [0.07, 1.801, 9.566], [10.342, 3.314, 7.466], [10.058, 9.84, 10.137], [5.418, 4.167, 14.272], [9.23, 7.217, 6.382], [2.789, 1.578, 11.7], [6.194, 9.245, 14.704], [4.402, 4.971, 10.302], [9.204, 4.445, 9.538], [10.435, 0.754, 10.804], [4.172, 0.146, 9.424], [1.973, 6.94, 11.845], [4.108, 5.03, 14.852], [8.406, 5.649, 11.803], [0.462, 6.364, 11.923], [9.428, 6.899, 11.814], [7.96, 9.428, 8.662], [1.33, 0.863, 11.574], [7.745, 9.781, 14.746], [6.523, 4.466, 6.17], [3.907, 4.44, 6.033], [3.986, 0.092, 6.279], [8.634, 9.041, 10.076], [1.427, 7.761, 6.204], [8.323, 10.082, 7.235], [5.053, 4.055, 12.698], [2.963, 5.729, 12.364], [5.176, 6.732, 6.271], [1.083, 5.178, 8.857], [6.45, 5.825, 8.388], [5.37, 0.556, 8.418], [7.007, 1.582, 15.696], [4.381, 8.344, 17.556], [7.634, 4.284, 21.725], [4.026, 0.336, 18.091], [0.775, 6.758, 19.409], [2.394, 3.346, 16.474], [7.635, 8.065, 23.104], [0.64, 6.819, 21.523], [4.135, 4.29, 21.735], [5.885, 5.401, 22.008], [4.133, 8.068, 23.11], [5.863, 5.117, 16.804], [5.885, 0.157, 22.017], [0.635, 4.289, 21.734], [9.384, 1.519, 23.497], [7.792, 8.73, 17.87], [2.384, 1.524, 23.504], [4.134, 2.82, 23.128], [5.885, 1.521, 23.495], [4.135, 7.168, 19.392], [9.352, 4.111, 18.304], [2.344, 0.384, 19.928], [2.385, 9.216, 23.541], [2.384, 3.969, 23.548], [7.248, 0.908, 17.654], [0.547, 10.305, 17.86], [9.381, 3.965, 23.546], [0.637, 9.543, 21.725], [4.127, 1.571, 21.541], [10.48, 2.41, 17.423], [2.383, 6.774, 23.488], [5.892, 0.564, 19.824], [7.633, 1.567, 21.539], [9.43, 5.669, 19.895], [4.548, 3.254, 18.712], [9.464, 5.47, 15.948], [2.23, 2.668, 19.355], [2.543, 9.49, 17.473], [2.444, 8.225, 19.334], [4.123, 6.819, 21.524], [1.02, 1.922, 15.777], [0.636, 8.066, 23.109], [5.887, 9.212, 23.536], [2.385, 0.162, 22.022], [7.635, 9.539, 21.718], [2.501, 5.629, 19.924], [3.678, 5.964, 17.735], [4.133, 9.544, 21.725], [2.267, 9.847, 14.018], [0.634, 2.82, 23.129], [5.951, 9.814, 18.071], [9.386, 6.769, 23.476], [0.456, 1.447, 19.354], [9.385, 5.4, 22.008], [2.384, 5.406, 22.013], [7.746, 7.159, 19.382], [9.632, 8.106, 19.374], [5.888, 3.966, 23.547], [1.177, 3.146, 14.254], [0.825, 7.729, 17.561], [5.883, 6.772, 23.475], [0.636, 1.571, 21.542], [7.634, 2.818, 23.125], [0.724, 5.109, 18.114], [9.202, 0.428, 19.813], [9.383, 9.21, 23.534], [8.142, 1.829, 14.096], [4.029, 6.91, 15.938], [9.386, 0.156, 22.018], [5.932, 8.243, 19.531], [7.633, 6.813, 21.521], [2.62, 4.261, 18.239], [5.82, 5.666, 19.795], [3.808, 1.518, 19.527], [9.762, 8.318, 15.891], [7.954, 3.341, 16.498], [2.292, 4.422, 14.87], [1.909, 6.139, 15.399], [6.038, 4.38, 18.46], [7.655, 5.057, 16.002], [0.287, 6.698, 16.059], [7.392, 3.287, 19.05], [2.83, 8.558, 15.591], [8.467, 3.139, 11.817], [9.414, 9.193, 14.271], [9.308, 0.832, 11.957], [9.825, 3.004, 19.797], [9.72, 8.982, 17.722], [6.819, 4.977, 14.382], [9.206, 7.91, 13.034], [7.627, 1.49, 19.536], [0.362, 10.379, 14.313], [5.677, 7.771, 15.153], [7.867, 5.702, 17.986]]}, "structure_after_r2SCAN": {"cell_angstrom": [10.5, 10.5, 29.0], "elements": "O O Si Si Si Si O Si O O O Si O O O O O O O O Si Si Si Si O O O O O O O Si O O O O O O Si O Si O O O Si Si Si Si O O Si Si Si O O O Si O O O O O O Si Si Si O O O O O O Hf O O O Hf O Hf O O Hf Hf O Hf O O O O Hf O Hf Hf O O O O O O O O O O O O O O O O Hf O O Hf Hf O Hf O O O O Hf Hf Hf O Hf Hf Hf Hf O O O O O O Hf O O O O Hf Hf O O Hf O Ti O O Ga O Ti Ti Ga O O O Ga O O Ti O O Ga O O O", "tags": "0100001111100111010100100100001000100110110110111110111110110001001100001121112222212221222111221122212121111112122221121212122112112221121121211111111111111111111111", "positions_angstrom": [[1.488, 1.186, 7.252], [3.598, 1.401, 10.243], [5.208, 3.607, 6.596], [2.001, 6.512, 8.817], [0.108, 1.765, 7.946], [2.524, 10.424, 7.026], [6.748, 4.117, 10.286], [8.159, 1.697, 12.424], [2.636, 3.209, 11.618], [3.322, 0.843, 12.971], [2.352, 0.402, 15.746], [10.142, 4.735, 8.246], [2.964, 9.984, 8.545], [9.137, 7.456, 10.222], [4.961, 9.803, 10.586], [5.541, 2.556, 14.876], [0.076, 7.246, 5.452], [5.688, 10.181, 15.706], [6.92, 10.474, 6.464], [5.601, 9.402, 13.051], [5.449, 0.636, 6.798], [6.545, 5.991, 6.738], [3.736, 4.414, 11.627], [3.738, 6.014, 6.461], [5.057, 3.62, 8.212], [6.718, 1.047, 11.962], [7.717, 6.801, 5.982], [5.443, 2.107, 6.119], [2.614, 6.814, 5.628], [1.752, 9.341, 6.094], [2.315, 7.182, 10.236], [5.653, 4.68, 9.276], [9.348, 0.839, 7.437], [1.266, 7.563, 7.821], [7.491, 9.234, 11.149], [9.539, 5.99, 7.426], [3.376, 6.123, 8.046], [2.167, 8.253, 12.681], [8.244, 4.355, 10.815], [9.103, 8.836, 6.567], [6.174, 10.025, 11.652], [0.081, 1.764, 9.564], [10.342, 3.314, 7.466], [10.09, 9.75, 10.093], [5.349, 3.966, 14.095], [9.23, 7.217, 6.382], [2.774, 1.584, 11.63], [6.206, 9.135, 14.541], [4.374, 4.976, 10.254], [9.192, 4.439, 9.52], [10.48, 0.662, 10.748], [4.172, 0.146, 9.424], [1.983, 6.91, 11.804], [4.064, 4.854, 14.673], [8.438, 5.62, 11.8], [0.479, 6.314, 11.853], [9.458, 6.867, 11.723], [7.96, 9.428, 8.662], [1.399, 0.714, 11.483], [7.724, 9.792, 14.52], [6.523, 4.466, 6.17], [3.907, 4.44, 6.033], [3.986, 0.092, 6.279], [8.647, 8.982, 10.04], [1.427, 7.761, 6.204], [8.323, 10.082, 7.235], [4.918, 3.8, 12.544], [2.957, 5.685, 12.308], [5.176, 6.732, 6.271], [1.083, 5.178, 8.857], [6.45, 5.825, 8.388], [5.37, 0.556, 8.418], [7.034, 1.431, 15.508], [4.427, 8.183, 17.333], [7.652, 4.077, 21.405], [4.106, 0.209, 17.805], [0.745, 6.528, 19.09], [2.33, 3.208, 16.166], [7.653, 7.858, 22.784], [0.658, 6.612, 21.202], [4.153, 4.083, 21.414], [5.903, 5.194, 21.688], [4.151, 7.861, 22.79], [5.858, 5.17, 16.514], [5.903, -0.05, 21.697], [0.653, 4.082, 21.414], [9.402, 1.312, 23.177], [7.807, 8.545, 17.603], [2.402, 1.317, 23.184], [4.152, 2.613, 22.808], [5.903, 1.314, 23.174], [4.138, 6.982, 19.094], [9.306, 3.891, 18.026], [2.386, 0.18, 19.58], [2.403, 9.01, 23.221], [2.403, 3.762, 23.227], [7.357, 0.744, 17.406], [0.595, 10.116, 17.64], [9.399, 3.758, 23.226], [0.656, 9.336, 21.404], [4.145, 1.364, 21.221], [10.424, 2.206, 17.124], [2.401, 6.567, 23.168], [5.933, 0.399, 19.534], [7.651, 1.36, 21.219], [9.422, 5.437, 19.596], [4.53, 3.098, 18.362], [9.397, 5.526, 15.416], [2.222, 2.479, 19.042], [2.604, 9.394, 17.287], [2.431, 8.018, 19.005], [4.141, 6.612, 21.204], [0.922, 1.771, 15.443], [0.655, 7.86, 22.789], [5.905, 9.005, 23.216], [2.403, -0.045, 21.702], [7.653, 9.332, 21.398], [2.491, 5.43, 19.612], [3.633, 5.796, 17.442], [4.151, 9.337, 21.404], [2.334, 9.844, 13.9], [0.652, 2.612, 22.809], [6.006, 9.633, 17.842], [9.404, 6.562, 23.156], [0.465, 1.247, 19.043], [9.403, 5.193, 21.688], [2.402, 5.2, 21.693], [7.753, 6.967, 19.081], [9.629, 7.898, 19.145], [5.906, 3.759, 23.227], [1.084, 3.06, 13.979], [0.712, 7.511, 17.29], [5.901, 6.565, 23.155], [0.654, 1.364, 21.222], [7.653, 2.61, 22.805], [0.675, 4.868, 17.813], [9.232, 0.168, 19.498], [9.401, 9.003, 23.214], [8.299, 1.79, 14.026], [4.073, 6.76, 15.698], [9.404, -0.051, 21.697], [5.956, 8.057, 19.281], [7.651, 6.606, 21.2], [2.593, 4.077, 17.918], [5.83, 5.474, 19.463], [3.839, 1.372, 19.221], [9.813, 8.368, 15.626], [7.928, 3.293, 16.271], [2.207, 4.328, 14.609], [1.89, 6.067, 15.104], [6.01, 4.232, 18.092], [7.669, 5.004, 15.675], [0.252, 6.69, 15.66], [7.324, 3.141, 18.766], [2.882, 8.475, 15.404], [8.508, 3.083, 11.736], [9.44, 9.287, 14.059], [9.361, 0.755, 11.904], [9.701, 2.718, 19.507], [9.725, 8.84, 17.522], [6.741, 4.79, 14.112], [9.286, 7.976, 12.857], [7.703, 1.352, 19.253], [0.401, 10.46, 14.164], [5.754, 7.639, 14.95], [7.942, 5.562, 17.646]]}, "run_times": ["melt and quench of 2 cells with the learned potential PET-MAD, 64 runs (166 atoms): 3,446 to 5,649 s each on 4 vCPUs (AMD EPYC).", "r²SCAN relaxation, 128 runs (166 atoms): 92 to 744 s each on 16 vCPUs (AMD EPYC, Intel Xeon).", "HSE06 single point, 4 runs (166 atoms): 446 to 1,304 s each on 16 vCPUs (AMD EPYC, Intel Xeon)."]}